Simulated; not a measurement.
{"formula": "Sc2Ir5Ge", "space_group": "Pbam", "property": "barrier to an atom's migration", "of": {"atom": "Ir", "mechanism": "vacancy", "path": "the easiest that leads in all three directions"}, "method": {"name": "r²SCAN in a supercell, on paths from nudged elastic bands in the learned potential PET-MAD", "program": "The DFT code, with UPET 0.3.1 and ASE 3.30 for the paths", "known_error": ""}, "notes": ["The barrier is the least energy, above the lowest form of one isolated vacancy, at which the hops that were found join into one network in three directions. The energy to make the vacancy, its binding to other defects, and zero-point motion are left out.", "The supercell has 64 atoms and repeats every 9.7 Å, with the crystal's lattice held. The vacancy is neutral, since the crystal is a metal.", "The potential's own figures and the size corrections come from structures that the learned potential PET-MAD relaxed and DFT didn't. The potential was trained on r²SCAN.", "Only hops between Ir's own sites were tried, though in an alloy a path through another element's may be lower.", "Each energy has its own size correction, for the strain between the defect and its periodic copies, which the potential finds in a cell of 256 atoms.", "An element's sites are numbered in the order in which the structure lists them.", "The search follows a limited number of forms and hops, and can miss a lower path.", "Fixed settings of the search for hops, unless a run says otherwise: BFGS relaxes the defect's forms to 0.015 eV/Å or for 150 steps, whichever comes first. Each hop is first relaxed halfway along, in up to 5 of the roomiest ways past the atoms in between. Only hops that may bear on a barrier, and a few more, get a band, by one of those ways. Another way gets one only if its middle lies below that band's top, so a lower way can be missed. A band starts with 5 to 9 images between its ends, and has springs of 1 eV/Å² and the improved tangent. FIRE moves it to 0.3 eV/Å or for 25 steps, and then, with its top image climbing and looser limits for the others, to 0.04 eV/Å or for 80 steps. A band that passes a resting place is split there. A top image that hasn't settled is then moved on its own, by BFGS. A hop is given up if its ends relax to other places, if over 0.12 eV/Å is left on its top image, or if an atom jumps over 2.2 Å between images. In a larger cell BFGS relaxes each form and saddle to 0.01 eV/Å or for 110 steps, with a saddle kept from moving along its unstable mode, or along its band if none is found. It counts as lost there if its fastest atom's distance to one of its 4 nearest neighbours changes by over 0.3 Å. Any band still running 120 minutes into the search is stopped, and so is any relaxation at 180 minutes.", "Fixed settings of the denser bands in PET-MAD: up to 12 hops that still have no saddle, and may decide the easiest path or the barrier that was asked for, get such bands from two starts, and keep the lower. Those have 7 to 35 images between their ends, whatever number the run has set, and springs of 5 eV/Å². FIRE moves them whole for up to 250 steps, and only then do their top images climb, by BFGS. They are given up 220 minutes into the search, and in this potential the search's other two limits on time are 180 minutes longer than usual.", "Fixed settings of DFT's correction of a hop: it takes up to 10 quasi-Newton steps, which start from the potential's force constants and move no atom over 0.2 Å. They end once the next is predicted to change the energy by under 0.02 eV, or 0.06 after the last that is allowed, and that change is added. A saddle whose first forces reach 0.15 eV/Å (rms) is also tested by a step off it, if any step is left.", "The values leave out spin–orbit coupling."], "values": {"barrier_in_all_three_directions_eV": 2.47, "hops_calculated_in_DFT": [{"between": "Ir1 and Ir2", "length_Å": 2.88, "saddle_above_the_lowest_form_eV": 2.18}, {"between": "Ir2 and Ir3", "length_Å": 2.85, "saddle_above_the_lowest_form_eV": 2.35}, {"between": "Ir3 and Ir3", "length_Å": 2.74, "direction": "along a", "saddle_above_the_lowest_form_eV": 2.47}, {"between": "Ir2 and Ir3", "length_Å": 2.9, "saddle_above_the_lowest_form_eV": 2.87}], "neighbours_of_the_moving_atom": {"at_the_limiting_saddle": "3 Ir at 2.54 to 2.71 Å, 2 Sc at 2.64 Å and 1 Ge at 2.68 Å", "nearest_other_atom_there": "Ir at 3.24 Å", "nearest_Ir_there_had_they_not_moved": "2.29 to 2.79 Å", "nearest_Ir_when_it_is_on_its_lattice_site": "7 at 2.70 to 2.90 Å"}, "size_correction_in_the_barrier_eV": -0.05, "by_the_learned_potential_alone": {"barrier_in_all_three_directions_eV": 2.27, "energies_along_the_limiting_hop_without_size_correction_eV": [0.52, 0.88, 1.89, 2.33, 2.02, 0.98, 0.54], "limiting_hop_bows_by_Å": 0.4}}, "structure": {"cell": {"a": 5.474, "b": 10.911, "c": 4.029}, "sites": [["Sc", "4g", 0.1933, 0.1384, 0], ["Ir", "2b", 0, 0, 0.5], ["Ir", "4g", 0.1941, 0.3897, 0], ["Ir", "4h", 0.0559, 0.7545, 0.5], ["Ge", "2d", 0, 0.5, 0.5]], "relaxed_in": "r²SCAN", "starting_structure": "a guess, made by putting other elements into another crystal's structure, and relaxing or resizing it with learned potentials"}, "ground_state": {"method": "r²SCAN", "program": "dft", "energy_above_hull_meV_per_atom": 0, "magnetic_order": "none"}, "notes_on_the_results": {"notes": ["As the potential relaxes it, without DFT, the vacancy is lowest at Ir1. It is 0.45 eV higher at Ir2 and 0.55 eV higher at Ir3.", "On the potential's vacancy and saddle, r²SCAN found forces of 0.14 eV/Å (rms). Relaxing them in r²SCAN moved atoms by up to 0.14 Å. That took 1 step for the vacancy and 1 step for the saddle.", "Of 13 candidate hops, the potential has a finished band for 6. The search dropped 6 of the 13 beforehand, for lying over about 5 eV halfway or for sliding to another resting place. With no correction for the cell's size, it has the limiting hop's top at 2.33 eV. The lowest hops that this calculation left to the potential are one from Ir1 to Ir3, of 2.70 Å in the ab plane, with its top at 1.71 eV; one from Ir1 to Ir3, of 4.12 Å along ⟨210⟩, at 3.18 eV. Those with no finished band include one from Ir2 to Ir2, of 4.03 Å along c, whose roughly relaxed middle lies at 3.10 eV.", "The easiest path, which crosses the crystal along c, takes 2.18 eV, by a calculation that rests partly on structures which only the potential relaxed.", "In the supercell the potential has 1.89 eV for the saddle that limits its own easiest path, and on the same structures, with no atom moved, a second potential, PET-OMat, has 2.14 eV."]}, "run_times": {"this_property": ["The learned potential PET-MAD, relaxations and nudged elastic bands for a vacancy's hops, then single points of the smaller cell in PET-OMat (63 atoms, at least 6 paths, minima and saddles relaxed again with 255 atoms): 8.1 min on 16 vCPUs (AMD EPYC).", "The learned potential PET-MAD, finite-difference Hessian to precondition DFT's steps, 5 runs (63 atoms): 48 to 60 s each on 4 vCPUs (AMD EPYC), summing to 4.5 min.", "r²SCAN single point, 14 runs (63 atoms, 60 k-points): 45 s to 4.6 min each on 16 vCPUs, summing to 38 min.", "Together these used 13 vCPU-hours."]}}